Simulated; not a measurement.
{"formula": "Hf2Zr", "space_group": "Cmcm", "property": "Bader charges", "method": {"name": "r²SCAN, with Bader's analysis of the density", "program": "our DFT code", "known_error": "In our tests on over 100 crystals, our DFT code's and VASP's mean charges of an element differed by 0.01 e in the median, and by about 0.3 e at most, in perchlorates, where our DFT code's match a calculation with all the electrons."}, "notes": ["Sites are numbered by element in the order of the structure's list, and are given only where an element's atoms differ by 0.05 e or more.", "A Bader charge is not an oxidation state: in a salt it's usually smaller, and in an alloy it also counts how the atoms share the space.", "Our own script averages the atoms' charges, and gives any maximum of the density on a bond between two like atoms of a non-metal or metalloid to those atoms.", "Electrons between the atoms, as in an electride, count as an atom's unless the density has a maximum there.", "The values leave out spin–orbit coupling."], "values": {"mean_charges_e": {"Hf": -0.18, "Zr": 0.36}, "charges_of_unlike_sites_e": {"Hf1": -0.34, "Hf2": -0.02}, "mean_basin_volumes_Å3": {"Hf": 23.7, "Zr": 20.8}}, "structure": {"cell": {"a": 3.216, "b": 16.716, "c": 5.074}, "sites": [["Hf", "4c", 0, 0.1131, 0.25], ["Hf", "4c", 0, 0.7762, 0.25], ["Zr", "4c", 0, 0.4438, 0.25]], "relaxed_in": "r²SCAN", "starting_structure": "a calculated one from the Alexandria database"}, "ground_state": {"method": "r²SCAN", "program": "our DFT code", "energy_above_hull_meV_per_atom": 19, "magnetic_order": "none"}, "run_times": {"this_property": ["Our DFT code, r²SCAN single point with Bader charges (6 atoms, 630 k-points): 46 s on 4 vCPUs (AMD EPYC)."]}}